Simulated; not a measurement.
{"formula": "Ti5Nb", "space_group": "Amm2", "property": "orbital make-up of the electronic states", "method": {"name": "r²SCAN, with Löwdin's projections of the states", "program": "our DFT code", "known_error": "In our tests on 61 crystals, our DFT code and VASP agreed within 0.05 eV on a centre and 1 point on a share nine times in ten, but another choice of orbitals often changes a share by 10 to 60% of itself, and typically moves a centre by 0.1 eV, or by 0.3 for an early metal's d and 0.7 for a metal's p."}, "notes": ["Our DFT code projects the states on free atoms' orbitals, made orthogonal by Löwdin's method, and our own script averages over energy, so counts and shares are approximate.", "A shell's centre is the mean energy of the middle 80% of its filled states, over all its element's atoms, and its marks are the means around their 10% and 90% points. Its count includes its share of the bonds, so a formally empty shell has one too.", "Energies are from the Fermi level, and states are counted down to −17 eV. A shell may have gaps between its marks, so its centre is a mean and needn't be a level. Weight in a distant band can pull a mark far out, and the centre too.", "Densities of states are of both spins, and are converged to about 5%, except beside narrow peaks and in dips. Those at the Fermi level are averaged over about 0.1 eV, so beside a steep edge they take in its tail.", "The rest of the states lies in shells that aren't named, such as most elements' outer s, or in no orbital, as between the atoms. Most metals' empty p shells aren't projected on, so their neighbours' counts and shares take in part of that weight."], "caution": "The crystal's structure or ground state is in some doubt; see the notes after the results.", "structure": {"cell": {"a": 4.449, "b": 3.293, "c": 14.373}, "sites": [["Ti", "2a", 0, 0, 0], ["Ti", "2a", 0, 0, 0.331], ["Ti", "2a", 0, 0, 0.664], ["Ti", "2b", 0.5, 0, 0.1943], ["Ti", "2b", 0.5, 0, 0.8627], ["Nb", "2b", 0.5, 0, 0.5263]], "relaxed_in": "r²SCAN", "starting_structure": "a calculated one from the Alexandria database"}, "values": {"filled_shells": {"Ti 3d": {"electrons_per_atom": 2.9, "centre_eV": -1.17, "lower_mark_eV": -2.5, "upper_mark_eV": -0.2}, "Nb 4d": {"electrons_per_atom": 4.5, "centre_eV": -1.62, "lower_mark_eV": -2.9, "upper_mark_eV": -0.4}}, "states_at_the_fermi_level_per_eV_per_atom": 1.06, "mean_states_per_eV_per_atom_in_ranges_from_the_fermi_level": {"−1.5 to 0 eV": 1.42, "−0.3 to 0 eV": 1.29, "0 to 0.3 eV": 1.12, "0 to 1.5 eV": 1.17}, "shares_at_the_fermi_level_percent": {"Ti 3d": 75, "Nb 4d": 11, "the rest": 14}, "states_at_the_fermi_level_per_eV_per_atom_of_its_element": {"Ti 3d": 0.95, "Nb 4d": 0.73}}, "ground_state": {"method": "r²SCAN", "program": "our DFT code", "energy_above_hull_meV_per_atom": 66, "magnetic_order": "antiferromagnetic"}, "notes_on_the_results": {"notes": ["Within 1.5 eV of the Fermi level the density of states, per eV and atom and averaged over about 0.1 eV, is highest (1.80) at −0.75 eV. It stays above half of that from −1.38 to +1.23 eV. Within 1.5 eV of the Fermi level it is lowest (0.65) at +1.35 eV.", "The remaining notes are on the crystal's structure and ground state.", "Started from a learned potential's guess instead, DFT relaxes the crystal into another form, with space group Amm2 and 17.50 Å³ per atom, which is 7 meV per atom lower, and which the energy above the hull doesn't count.", "Only some starts reach its moments, and DFT often gives such a metal moments that the real one lacks, so this one's may not be real.", "In its magnetic order, a distortion strains the crystal by up to 0.3% and shifts atoms by up to 0.03 Å, which is averaged out in the structure that is given."]}, "run_times": {"this_property": ["Our DFT code, r²SCAN single point with density of states (12 atoms, 240 k-points, 1,350-point k-mesh for the density of states, spin-polarised): 2.4 min on 16 vCPUs (AMD EPYC)."]}}